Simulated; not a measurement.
{"formula": "Bi2NiTeO8", "space_group": "Cmmm", "property": "magnetic moments under pressure", "method": {"name": "r²SCAN+U (U = 2.4 eV on Ni), from cells of slightly less and more volume with the shape and atoms relaxed, at 0 K", "program": "dft", "known_error": "In our tests of r²SCAN on three strongly magnetic metals, the net moment's fall with pressure was within 12% of the measured one in two of them, but three times too small in YFe₂, and in 29 crystals whose d ln m/d ln V was 1 or more, another meta-GGA found no magnetic order in half, and typically differed by a factor of two in the rest."}, "notes": ["The values leave out spin–orbit coupling.", "The remaining notes are on the crystal's structure and ground state.", "r²SCAN+U can choose the wrong magnetic order, or give one to a crystal that really has none."], "caution": "The crystal's structure or ground state is in some doubt; see the notes after the results.", "values": {"log_moment_slope_with_log_volume": 0.0, "hydrostatic_bulk_modulus_GPa": 150}, "structure": {"cell": {"a": 6.802, "b": 6.958, "c": 6.695}, "sites": [["Bi", "4k", 0, 0, 0.2434], ["Ni", "2b", 0.5, 0, 0], ["Te", "2c", 0.5, 0, 0.5], ["O", "4g", 0.2067, 0, 0], ["O", "4h", 0.2146, 0, 0.5], ["O", "8n", 0, 0.3202, 0.2769]], "relaxed_in": "r²SCAN+U (U = 2.4 eV on Ni)", "starting_structure": "a calculated one from the Alexandria database"}, "ground_state": {"method": "r²SCAN+U", "program": "dft", "energy_above_hull_meV_per_atom": 118, "magnetic_order": "antiferromagnetic", "kind_of_order_is_decided_in_this_method": false}, "notes_on_the_results": {"notes": ["With 2% less and more volume (steps of 0.02 in ln V), and the shape and atoms relaxed, in the same magnetic order, the pressure changes by +3.15 and −2.84 GPa, which is a bulk modulus of 150 GPa. Each 1% of volume changes a by 0.37%, b by 0.41% and c by 0.23%.", "The integral of the spin density's size, which is 0.17 μB per atom, changes by 0.00% when squeezed and by −0.01% when stretched, so d ln m/d ln V is 0.00.", "The remaining notes are on the crystal's structure and ground state.", "The magnetic order is undecided, since the lowest states are too close to rank with confidence.", "The crystal comes out as a metal with its U, which suits insulators: a U favours moments, and an order of charges or orbitals that would open a gap can be missed."]}, "run_times": {"this_property": ["r²SCAN+U relaxation in a fixed cell, 7 runs (24 atoms, 288 k-points, spin-polarised): from 65 s (2 steps) to 2.0 min (5 steps) on 16 vCPUs (AMD EPYC), summing to 11 min."]}}